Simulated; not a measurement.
{"formula": "NiPuBr6", "space_group": "C2/m", "property": "refractive index and optical absorption", "method": {"name": "r²SCAN+U+rVV10 by independent particles, moved to HSE06's gap, without excitons, local fields, phonons or spin–orbit coupling", "program": "dft", "known_error": "We have no test on magnets, and in our tests on 54 other crystals with direct gaps over 1.2 eV, it missed the refractive index measured below the gap by 3% on average."}, "notes": ["Spin–orbit coupling, which is left out, splits a partly filled f shell, and may change the gap and this spectrum markedly.", "The onsets share the error of HSE06's gap. We have no test on such magnets, and in our tests on four magnetic dioxides of actinides HSE06 missed the measured gap by 0.3 eV on average.", "The remaining notes are on the crystal's structure and ground state.", "A partly filled 5f shell has several states in r²SCAN, and a calculation can end in one that is up to 0.1 eV per atom above the lowest, with another gap and another ranking of the magnetic orders.", "r²SCAN puts the filled 5f levels of plutonium too high and the empty ones too low, so the real gap may be much wider than r²SCAN's, as it was by 1.5 to 2 eV in our tests of three dioxides.", "r²SCAN+U+rVV10 can choose the wrong magnetic order, or give one to a crystal that really has none."], "caution": "The crystal's structure or ground state is in some doubt; see the notes after the results.", "structure": {"cell": {"a": 6.613, "b": 11.475, "c": 6.584, "beta": 108.13}, "sites": [["Ni", "2a", 0, 0, 0], ["Pu", "2d", 0, 0.5, 0.5], ["Br", "4i", 0.2489, 0, 0.7587], ["Br", "8j", 0.2256, 0.1585, 0.2331]], "relaxed_in": "r²SCAN+U+rVV10 (U = 2.4 eV on Ni)", "starting_structure": "a calculated one from the Alexandria database"}, "values": {"refractive_index_at_long_wavelengths": 2.17, "electronic_permittivity": 4.73, "refractive_index_at_589_nm": 2.45, "refractive_index_at_589_nm_by_polarisation": {"along b": 2.19, "at 51° from a": 2.44, "at 33° from c": 2.68}, "birefringence_at_long_wavelengths": 0.224, "birefringence_at_589_nm": 0.497, "abbe_number": null, "onset_of_direct_absorption_at_1_per_μm_eV": 1.9, "onset_above_band_gap_eV": 0.05, "onset_of_direct_absorption_at_10_per_μm_eV": 2.36, "direct_absorption_at_589_nm_per_μm": 2.8, "efficiency_of_an_ideal_solar_cell_0.5_μm_thick_by_direct_absorption_percent": 23.8}, "ground_state": {"method": "r²SCAN+U+rVV10", "program": "dft", "energy_above_hull_meV_per_atom": 61, "magnetic_order": "antiferromagnetic"}, "notes_on_the_results": {"notes": ["Every transition is moved up by 0.94 eV, which makes the least direct gap 1.88 eV, as in HSE06. The band gap in HSE06 is 1.85 eV, and without phonons nothing is absorbed between the two.", "The transition across r²SCAN+U+rVV10's least direct gap is forbidden or nearly so: its Kane energy 2|p|²/m is under 0.01 eV. No transition at that point up to 3.0 eV higher has a mean Kane energy of 1 eV.", "The polarisations' onsets lie close together: their spread, from where one reaches 1 per μm to where all do, is 0.06 eV.", "Up to 9 eV, the mean ε₂, smoothed by 0.1 eV, has 5 peaks, of which the lowest in energy and the most prominent are 2.4 at 2.5 eV, 2.8 at 4.3 eV, 4.1 at 6.1 eV and 2.9 at 7.5 eV.", "Light of 589 nm lies above the direct gap, so the index there is the real part of a complex one, which we haven't tested and which can change fast with the wavelength. The mean index doesn't rise from 656 nm to 486, where it is 2.49 and 2.20, so it has no Abbe number.", "Sunlight (AM1.5G) offers 18.3 mA/cm² above the band gap of 1.85 eV, of which a film 500 nm thick on a mirror, with no reflection at its front, absorbs 16.7. With only the radiative loss of a perfect absorber with that gap, a film's efficiency would be 23.8%.", "In a magnet one shift for all transitions is crude, and those within an ion's own shell, which colour many such crystals, are missing. Local fields would lower the index and the absorption most for light polarised perpendicular to its layers. In our tests on four layered semiconductors, that index less the one within the layers was 0.2 to 0.6 too high, so a large birefringence may be half the real one, and a small one many times too small or of the wrong sign. With Pu, spin–orbit coupling could lower the edge by anything from almost nothing to about 1.2 eV, and no value from this spectrum is corrected for that. If p, d or f levels of Pu form a band edge, spin–orbit coupling mixes them, which can brighten a weak or forbidden transition, though not one that parity forbids. r²SCAN+U+rVV10 misplaces the f levels of Pu, so the transitions from or to them are unreliable.", "The remaining notes are on the crystal's structure and ground state.", "The ground state's moments on plutonium are the spins alone, without the orbital moments that spin–orbit coupling brings. The real moments on plutonium, and their order, may be quite different, or they may vanish."]}, "run_times": {"this_property": ["HSE06 single point with band energies, 2 runs (16 atoms, 18 k-points, bands at 9 k-points, spin-polarised): 10 to 16 min each on 16 vCPUs (AMD EPYC).", "PBEsol+U single point, with its SCF unconverged (16 atoms, 8 k-points, spin-polarised): 2.0 min on 4 vCPUs (Intel Xeon).", "PBEsol+U single point, 2 runs (16 atoms, 8 k-points, spin-polarised): 23 s to 5.7 min each on 4 vCPUs (Intel Xeon).", "PBEsol+U search for the lowest filling of the orbitals (16 atoms, 8 k-points, spin-polarised, light settings): 4.8 min on 4 vCPUs (Intel Xeon).", "r²SCAN+U+rVV10 single point with independent-particle optics, 2 runs (16 atoms, 90 k-points, spin-polarised): 1.9 min (1 k-point for the optics, 60 empty bands) and 22 min (118 empty bands, k·p interpolation between the k-points) on 16 vCPUs (Intel Xeon).", "Together these used 14 vCPU-hours."]}}